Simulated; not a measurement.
{"formula": "Ba3InO", "space_group": "Pm-3m", "property": "plasma frequency and Fermi velocity", "method": {"name": "r²SCAN+rVV10", "program": "The DFT code and BoltzTraP2 26.3.1", "known_error": "In our tests on 28 metals, its plasma frequencies missed the measured ones by 13% in the median and were mostly too high, most of all in the magnets Fe and FeSn, at 1.7 and 2.6 times the measured."}, "notes": ["BoltzTraP2 interpolated the bands from 60 irreducible k-points. The sums over the Fermi surface are at 300 K, without spin–orbit coupling. The plasma frequency is Drude's, unscreened. All electrons are taken to have one mean free path λ, which isn't calculated. Correlations that make electrons heavier are left out.", "These are the figures of the magnetic order that is given, and can change much with that order."], "caution": "The crystal's structure or ground state is in some doubt; see the notes after the results.", "values": {"plasma_frequency_eV": 2.82, "rms_fermi_velocity_1e5_m_per_s": 3.87, "resistivity_times_mean_free_path_1e-16_ohm_m2": 25.6, "spin_polarisation_of_current_percent": -51}, "structure": {"cell": {"a": 5.475}, "sites": [["Ba", "3c", 0, 0.5, 0.5], ["In", "1a", 0, 0, 0], ["O", "1b", 0.5, 0.5, 0.5]], "relaxed_in": "r²SCAN+rVV10", "starting_structure": "a calculated one, made by putting other elements into a structure from the Materials Project or the Crystallography Open Database and relaxing it with the learned potential PET-OMat"}, "ground_state": {"method": "r²SCAN+rVV10", "program": "dft", "energy_above_hull_meV_per_atom": 0, "magnetic_order": "ferromagnetic"}, "notes_on_the_results": {"notes": ["The mean plasma frequency is 1.40 eV for the majority spin and 2.45 eV for the minority spin, which add in squares. In these sums the two spins have 0.21 and 0.46 states per eV and atom, with root-mean-square velocities of 3.46 and 4.04 × 10⁵ m/s. With one relaxation time, the current's spin polarisation is 51%, in favour of the minority spin.", "The remaining notes are on the crystal's structure and ground state.", "DFT often gives a metal weak moments that the real one lacks, so this one's may not be real."]}, "run_times": {"this_property": ["r²SCAN+rVV10 single point with band energies (5 atoms, 9×9×9 k-mesh, bands at 28 k-points, spin-polarised): 16 s on 4 vCPUs (AMD EPYC).", "r²SCAN+rVV10 single point with band energies, 2 runs (5 atoms, 9×9×9 k-mesh, spin-polarised): 9 s (bands at 60 k-points) and 15 s (bands at 320 k-points) on 16 vCPUs (AMD EPYC).", "BoltzTraP2, band interpolation and Boltzmann transport, 2 runs (5 atoms, 10 bands): 4 s (60 irreducible k-points) and 5 s (28 irreducible k-points) on 4 vCPUs (AMD EPYC).", "Together these used 8.1 vCPU-minutes."]}}